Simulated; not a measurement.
{"formula": "Pb5SnBr12", "space_group": "C2/m", "property": "electric field gradients and quadrupole couplings", "method": {"name": "r²SCAN+rVV10", "program": "dft", "known_error": "In our tests on 74 crystals, 83 quadrupole couplings of various elements lay typically 10% from the measured ones, and within 25% four times in five, though small ones can be far off."}, "notes": ["The gradients are for atoms at rest. Vzz is the tensor's principal value of largest size. A coupling is the size of eQVzz/h, for the isotope's tabulated quadrupole moment Q (Stone, IAEA, INDC(NDS)-0833, 2021). A site's number counts its element's sites in the structure's order.", "Spin–orbit coupling is left out, which can move the gradients at and beside Pb and Sn. In our tests it moved some heavy elements' by next to nothing, and Bi's in Bi₂Se₃ by over half.", "We haven't compared a gradient at Pb1, Pb2 and Pb3 with measurement, so the known error doesn't cover it.", "The remaining notes are on the crystal's structure and ground state.", "Without spin–orbit coupling, the gap in r²SCAN+rVV10 of a halide of Tl or Pb is typically about 10% too narrow.", "With spin–orbit coupling a gap in r²SCAN+rVV10 is usually too narrow, so it needn't be nearer the real one than the gap without."], "structure": {"cell": {"a": 7.614, "b": 13.187, "c": 12.764, "beta": 101.47}, "sites": [["Pb", "2a", 0, 0, 0], ["Pb", "4g", 0, 0.3332, 0], ["Pb", "4h", 0, 0.1667, 0.5], ["Sn", "2d", 0, 0.5, 0.5], ["Br", "4i", 0.2151, 0, 0.632], ["Br", "4i", 0.378, 0, 0.1333], ["Br", "8j", 0.2084, 0.3356, 0.632], ["Br", "8j", 0.1221, 0.1666, 0.8659]], "relaxed_in": "r²SCAN+rVV10", "starting_structure": "a calculated one from the Alexandria database"}, "values": {"sites": {"Pb1": {"Vzz_1e21_V_per_m2": 5.46, "asymmetry": 0.08}, "Pb2": {"Vzz_1e21_V_per_m2": 5.46, "asymmetry": 0.04}, "Pb3": {"Vzz_1e21_V_per_m2": 6.36, "asymmetry": 0.0}, "Sn": {"Vzz_1e21_V_per_m2": 2.28, "asymmetry": 0.0}, "Br1": {"Vzz_1e21_V_per_m2": -2.32, "asymmetry": 0.69, "Vzz_axis": "at 66° to its shortest bond (to Sn)", "isotope": "79Br", "quadrupole_coupling_size_MHz": 17.3, "highest_NQR_line_MHz": 9.31}, "Br2": {"Vzz_1e21_V_per_m2": -1.71, "asymmetry": 0.07, "Vzz_axis": "at 57° to its shortest bond (to Pb)", "isotope": "79Br", "quadrupole_coupling_size_MHz": 12.8, "highest_NQR_line_MHz": 6.39}, "Br3": {"Vzz_1e21_V_per_m2": -2.3, "asymmetry": 0.7, "Vzz_axis": "at 66° to its shortest bond (to Sn)", "isotope": "79Br", "quadrupole_coupling_size_MHz": 17.2, "highest_NQR_line_MHz": 9.27}, "Br4": {"Vzz_1e21_V_per_m2": -1.35, "asymmetry": 0.09, "Vzz_axis": "at 56° to its shortest bond (to Pb)", "isotope": "79Br", "quadrupole_coupling_size_MHz": 10.1, "highest_NQR_line_MHz": 5.06}}}, "ground_state": {"method": "r²SCAN+rVV10", "program": "dft", "energy_above_hull_meV_per_atom": 42, "magnetic_order": "none"}, "notes_on_the_results": {"notes": ["By Löwdin's projections, Br1's p orbital along the axis of Vzz holds 1.81 electrons, and the two across it 1.78 each on average; Br2's p orbital along the axis of Vzz holds 1.81 electrons, and the two across it 1.78 each on average; Br3's p orbital along the axis of Vzz holds 1.81 electrons, and the two across it 1.78 each on average. These counts move charge from anions to cations, so they compare only between sites with like neighbours, and to about 0.03 electron. In our tests an imbalance of under 0.2 electron followed the gradient poorly."]}, "run_times": {"this_property": ["r²SCAN+rVV10 single point with electric field gradients (18 atoms, 63 k-points): 23 s on 16 vCPUs (Intel Xeon).", "r²SCAN+rVV10 single point (18 atoms, 63 k-points): 20 s on 16 vCPUs (Intel Xeon).", "Together these used 11 vCPU-minutes."]}}